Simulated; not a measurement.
{"title": "On fluorinated wurtzite ZnO(10-10), with 11.9 F per nm², one Zn atom takes 2 OH in exchange for the surface's halide", "sort": "ligand exchange", "process": "A model of a step in thermal atomic layer etching. Materials and reagents are varied systematically, so this pair needn't be a known or workable etch.", "surface": "fluorinated wurtzite ZnO(10-10), with 11.9 F per nm². The reacting atom is one of the top Zn atoms, chosen for its bonds to F. It starts with 4 F and 1 O as neighbours, of which no F is terminal.", "notation": "Each energy is that of its equation's right side less the left, so it's negative where energy is released. What isn't in square brackets is a gas.", "series": [{"series": "On fluorides and fluorinated surfaces, a metal atom takes 2 OH in exchange for the surface's halide", "what_changes": "the surface", "here": "fluorinated wurtzite ZnO(10-10), with 11.9 F per nm²"}, {"series": "On fluorinated wurtzite ZnO(10-10), with 11.9 F per nm², one Zn atom takes 2 of an anionic ligand in exchange for the surface's halide", "what_changes": "the ligand", "here": "OH"}, {"series": "On fluorinated wurtzite ZnO(10-10), with 11.9 F per nm², one Zn atom takes one OH after another", "what_changes": "their number", "here": 2}, {"series": "On fluorides and fluorinated surfaces, a metal atom takes as many OH as its valence", "what_changes": "the surface", "here": "fluorinated wurtzite ZnO(10-10), with 11.9 F per nm²"}], "method": {"slab": "The slab was cut from the bulk crystal, with 4 bilayers, of which the lowest 2 are held. Some of the top layer's O were each exchanged for two F, at places that were sought with the learned potential PET-MAD and ranked in r²SCAN+rVV10. That layer is an oxyfluoride, with about a quarter of the F below the surface. Its back has the same ending, which is held too. For this record DFT relaxed all but the 72 held atoms of the slab's 144 (Zn₆₄O₄₈F₃₂), in a periodic cell of 12.23 by 12.23 Å at 116° (1.34 nm²) that is 32.5 Å high.", "dft": "Plane-wave PAW DFT in our DFT code, with a cutoff of 570 eV (around which the plane waves fade out), the Γ point alone, Gaussian smearing of 0.02 eV and a dipole correction. Each gas is one molecule in a box, at the same cutoff. Structures were converged on r²SCAN+rVV10's own forces, to 0.03 eV/Å unless a doubt says otherwise, by our optimiser, in which a learned potential only chooses the next point. Each energy is then a single point with a search for lower electronic states, magnetic ones included. The values in HSE06-D3(BJ), rev-vdW-DF2, RPBE and ωB97M-V are such single points on r²SCAN+rVV10's structures, and not those methods' own minima or saddles. RPBE has no dispersion term, so can put a state that dispersion binds, as it does a large adsorbed molecule, far too high.", "search": "Each changed surface was searched with the potential PET-MAD-S 1.6, learned from r²SCAN without spin, with D3(BJ) added, in 144 to 624 relaxations from random starts, short hot dynamics, ligands placed anew and hops of anions. Only forms in which every ligand is whole and bonded to the reacting atom, and no other metal atom has moved by over 1.6 Å, were counted. Those counts include a deeper search, from new starts and with more moves of anions, for the surface with 2 OH on its Zn atom and 2 F fewer and the surface without its Zn atom and 2 F. The vacancy was also searched without the limit on moves, which gained 0.1 eV at most. Molecules' shapes and spins were searched with the learned potential OrbMol-v2. DFT relaxed the lowest one or few of each, and its own lowest is given. A lower form may exist."}, "known_errors": ["This sort missed our check against the temperatures at which chlorosilanes and TiCl₄ begin to etch fluoride powders, which tests only an order. Over 17 cases, the energy of an atom's whole removal from one flat face in r²SCAN+rVV10 put 28 of 38 like pairs (74%) in the measured order, where the mark was 75% and chance gives 50%. Those cases rest on seven slabs, and no other ligand or sort of surface was tested.", "A search with twice the effort and another seed led DFT to a form of one of the changed surfaces over 0.1 eV lower in 11 of 46 repeated cases (by up to 1.33 eV). Those repeats were made without any deeper search. On halides, slabs with 1.5 to 2.1 times the atoms changed 12 cases' energies by 0.076 eV on average (2.1% of their mean size), and by at most 0.22. VASP, on the same structures and where it found the same total moments, changed 26 cases' energies by 0.035 eV on average (1.3% of their mean size), and by at most 0.18. A finer k-mesh changed 24 cases' energies by 0.007 eV on average (0.2% of their mean size), and by at most 0.08.", "With two or more ligands on the atom, one search alone can miss a far lower form. ", "Molecules and crystals passed our check of the changes between like cases, against measured or tabulated enthalpies, which include the vibrations that these energies lack. r²SCAN+rVV10's mean errors, with their shares of the enthalpies' mean size, were 0.17 eV (5%) for 19 sublimations of halides, 0.10 eV (9%) for 13 gaseous dimers and adducts, 0.31 eV (33%) for 9 gas reactions that each exchange two to four F for Cl (half of it from InF₃ alone) and 0.33 eV (35%) for 4 reactions that form gaseous acetylacetonates. In the first two groups its values mostly lie above the enthalpies. On r²SCAN+rVV10's structures the four shares were 4, 8, 50 and 52% in HSE06-D3(BJ); 11, 10, 39 and 46% in rev-vdW-DF2; 43, 42, 41 and 53% in RPBE; 4, 5, 35 and 24% in ωB97M-V.", "Energies are electronic ones, extrapolated to no smearing, with no zero-point, thermal or entropy terms and no spin–orbit coupling. They hold for this slab and coverage, and the slab's size wasn't varied for this case.", "These are differences between minima. No barrier was calculated, nor any decomposition of the ligands, and each gas is the one written molecule, though some would condense or form larger ones."], "values": [{"quantity": "energy to take up the last ligand from its acid", "definition": "[the surface with 1 OH on its Zn atom and 1 F fewer] + H₂O → [the surface with 2 OH on its Zn atom and 2 F fewer] + HF", "eV": {"r²SCAN+rVV10": 0.1, "HSE06-D3(BJ)": 0.06, "rev-vdW-DF2": 0.07, "RPBE": 0.23, "ωB97M-V": 0.08}, "agreement": "The 4 methods with dispersion agree on the sign, and span 0.04 eV. RPBE, without dispersion, has the same sign as r²SCAN+rVV10."}, {"quantity": "energy for the atom to leave with its ligands", "definition": "[the surface with 2 OH on its Zn atom and 2 F fewer] → [the surface without its Zn atom and 2 F] + Zn(OH)₂", "eV": {"r²SCAN+rVV10": 3.27, "HSE06-D3(BJ)": 3.16, "rev-vdW-DF2": 2.74, "RPBE": 1.72, "ωB97M-V": 3.25}, "agreement": "The 4 methods with dispersion agree on the sign, and span 0.53 eV, or 16% of r²SCAN+rVV10's value. RPBE, without dispersion, has the same sign as r²SCAN+rVV10."}, {"quantity": "energy for the atom to leave as its plain halide", "definition": "[the starting surface] → [the surface without its Zn atom and 2 F] + ZnF₂", "eV": {"r²SCAN+rVV10": 2.76, "HSE06-D3(BJ)": 2.6, "rev-vdW-DF2": 2.21, "RPBE": 1.41, "ωB97M-V": 2.68}, "agreement": "The 4 methods with dispersion agree on the sign, and span 0.55 eV, or 20% of r²SCAN+rVV10's value. RPBE, without dispersion, has the same sign as r²SCAN+rVV10."}, {"quantity": "energy of the whole removal from this site", "definition": "[the starting surface] + 2 H₂O → [the surface without its Zn atom and 2 F] + Zn(OH)₂ + 2 HF", "eV": {"r²SCAN+rVV10": 3.38, "HSE06-D3(BJ)": 3.2, "rev-vdW-DF2": 2.78, "RPBE": 2.03, "ωB97M-V": 3.31}, "agreement": "The 4 methods with dispersion agree on the sign, and span 0.60 eV, or 18% of r²SCAN+rVV10's value. RPBE, without dispersion, has the same sign as r²SCAN+rVV10."}], "notes": ["Around the vacancy, 1 of the surface's own O has changed site. That state's energy includes this, on which the methods can differ much."], "states": {"about": "All of these are r²SCAN+rVV10's, unless a key names another method. An atom's number is its place in the cell, and a bonded neighbour is any atom within about 1.3 times the sum of the covalent radii. A slab's gap and edges are those of the whole thin slab at its k-points, surface states and underside included, so they aren't the material's own. Where a molecule has no bound empty level, its LUMO is a state of its box. The dipole is the whole cell's, and is positive where its positive end is on top. Numbers differ from state to state. Positions are those of the reacting atom, its ligands and their bonded neighbours, or of the atoms around a vacancy, with the vacuum along +z.", "each": [{"state": "the starting surface", "formula": "Zn₆₄O₄₈F₃₂", "bonded_neighbours_Å": {"Zn131": "F139 1.92, F144 1.94, F122 2.08, F107 2.23, O117 2.01"}, "bonds_that_tie_it_to_the_surface_Å": {"Zn131": [1.92, 1.94, 2.01, 2.08, 2.23]}, "bader_charges_e": {"Zn131": 1.46}, "gap_eV": {"r²SCAN+rVV10": 1.79, "HSE06-D3(BJ)": 3.08}, "band_edges_from_the_vacuum_eV": {"r²SCAN+rVV10": {"highest_filled": -7.93, "lowest_empty": -6.14}, "HSE06-D3(BJ)": {"highest_filled": -8.88, "lowest_empty": -5.8}}, "dipole_e_Å": -0.04, "positions_Å": "F107 -1.09 4.79 15.83; O117 0.61 7.13 16.27; F122 1.87 4.48 16.88; Zn131 0.19 5.58 17.47; F139 -0.90 4.21 18.26; F144 0.99 6.71 18.82"}, {"state": "the surface with 1 OH on its Zn atom and 1 F fewer", "formula": "Zn₆₄HO₄₉F₃₁", "other_starts_relaxed_by_dft_lie_higher_by_eV": [0.06, 0.13, 0.2], "bonded_neighbours_Å": {"Zn130": "O144 1.93, O116 2.00, F143 1.96, F121 2.10, F138 2.28"}, "bonds_that_tie_it_to_the_surface_Å": {"Zn130": [1.96, 2.0, 2.1, 2.28]}, "ligands'_bonds_to_metal_atoms_Å": ["OH: O144–Zn130 1.93, O144–Zn135 1.96"], "rise_from_its_starting_place_Å": 0.03, "bader_charges_e": {"Zn130": 1.42, "O144": -1.22, "sum over the ligands": -0.63}, "gap_eV": {"r²SCAN+rVV10": 1.79, "HSE06-D3(BJ)": 3.08}, "dipole_e_Å": 0.21}, {"state": "the surface with 2 OH on its Zn atom and 2 F fewer", "formula": "Zn₆₄H₂O₅₀F₃₀", "other_starts_relaxed_by_dft_lie_higher_by_eV": [0.11, 0.11, 0.14], "bonded_neighbours_Å": {"Zn130": "O145 1.95, O117 2.01, O143 2.11, F142 1.97, F107 2.25"}, "bonds_that_tie_it_to_the_surface_Å": {"Zn130": [1.97, 2.01, 2.25]}, "ligands'_bonds_to_metal_atoms_Å": ["OH: O143–Zn110 1.99, O143–Zn115 2.05, O143–Zn130 2.11", "OH: O145–Zn130 1.95, O145–Zn135 1.96"], "rise_from_its_starting_place_Å": -0.01, "bader_charges_e": {"Zn130": 1.4, "O143": -1.25, "O145": -1.23, "sum over the ligands": -1.28}, "gap_eV": {"r²SCAN+rVV10": 1.78, "HSE06-D3(BJ)": 3.07}, "band_edges_from_the_vacuum_eV": {"r²SCAN+rVV10": {"highest_filled": -7.48, "lowest_empty": -5.69}, "HSE06-D3(BJ)": {"highest_filled": -8.41, "lowest_empty": -5.34}}, "dipole_e_Å": 0.29, "positions_Å": "F107 -1.08 4.75 15.80; Zn110 1.44 2.78 16.14; Zn115 3.42 5.51 16.23; O117 0.61 7.15 16.27; Zn130 0.18 5.59 17.46; Zn135 -1.46 2.51 17.63; F142 1.02 6.72 18.84; O143 1.92 4.45 17.12; H144 2.15 4.23 18.03; O145 -1.07 4.33 18.26; H146 -1.29 4.49 19.18"}, {"state": "H₂O", "formula": "H₂O", "bonded_neighbours_Å": {"H1": "O2 0.96"}, "bader_charges_e": {"H1": 0.57, "O2": -1.14}}, {"state": "HF", "formula": "HF", "bonded_neighbours_Å": {"H1": "F2 0.92"}, "bader_charges_e": {"H1": 0.72, "F2": -0.72}}, {"state": "the surface without its Zn atom and 2 F", "formula": "Zn₆₃O₄₈F₃₀", "other_starts_relaxed_by_dft_lie_higher_by_eV": [0.12, 0.54, 0.57], "bonded_neighbours_Å": {"F141": "Zn113 2.04, Zn101 2.05, Zn132 2.16", "F122": "Zn110 1.92, Zn115 1.98", "Zn113": "O126 1.84, O97 1.94, F124 1.99, F141 2.04", "Zn112": "O127 1.84, O95 1.94, F124 1.99, F106 2.04", "Zn101": "O99 1.93, O79 1.94, O76 1.96, F141 2.05", "Zn135": "O128 1.86, O120 1.96, F139 1.93, F106 2.23", "Zn91": "O78 1.94, O96 1.94, O76 1.95, F106 2.04", "O117": "Zn90 1.93, Zn109 1.94, Zn132 1.97, Zn130 2.05"}, "gap_eV": {"r²SCAN+rVV10": 1.8, "HSE06-D3(BJ)": 3.09}, "dipole_e_Å": 0.03, "positions_Å": "Zn91 -0.54 4.08 14.19; Zn101 1.22 6.85 14.25; Zn112 -2.98 5.39 16.13; Zn113 -1.09 8.41 16.19; O117 2.30 10.07 16.04; F122 2.46 4.15 17.10; Zn135 -1.55 2.36 17.23; F141 0.70 7.43 16.14"}, {"state": "Zn(OH)₂", "formula": "ZnH₂O₂", "bonded_neighbours_Å": {"Zn1": "O4 1.75, O2 1.75"}, "bader_charges_e": {"Zn1": 1.2, "O2": -1.16, "O4": -1.16}, "homo_lumo_gap_eV": {"r²SCAN+rVV10": 5.54, "HSE06-D3(BJ)": 6.57}, "positions_Å": "Zn1 7.83 8.36 8.22; O2 7.87 9.55 6.94; H3 8.67 9.52 6.41; O4 7.73 7.31 9.61; H5 7.32 6.46 9.42"}, {"state": "ZnF₂", "formula": "ZnF₂", "bonded_neighbours_Å": {"Zn1": "F3 1.71, F2 1.71"}, "bader_charges_e": {"Zn1": 1.36, "F3": -0.68}}]}, "run_times": ["r²SCAN+rVV10 relaxation in our DFT code, with the learned potential PET-MAD choosing the steps, 16 runs (141 to 146 atoms): 41 to 177 s each on 16 vCPUs (AMD EPYC, Intel Xeon, Intel Xeon 6975P-C).", "r²SCAN+rVV10 single point in our DFT code, with a search for lower electronic states, 16 runs (141 to 146 atoms): 67 to 282 s each on 16 vCPUs (AMD EPYC, Intel Xeon, Intel Xeon 6975P-C).", "search for low forms with the learned potential PET-MAD and D3(BJ), 8 runs (141 to 146 atoms): 1,635 to 4,819 s each on 16 vCPUs (AMD EPYC).", "search for low forms with the learned potential PET-MAD and D3(BJ) (144 atoms): 1,918 s on 32 vCPUs (AMD EPYC).", "rev-vdW-DF2 single point in our DFT code, with a search for lower electronic states, 5 runs (141 to 146 atoms): 48 to 162 s each on 16 vCPUs (AMD EPYC, Intel Xeon, Intel Xeon 6975P-C).", "RPBE single point in our DFT code, with a search for lower electronic states, 5 runs (141 to 146 atoms): 33 to 117 s each on 16 vCPUs (AMD EPYC, AMD EPYC 9R45, Intel Xeon).", "HSE06-D3(BJ) single point in our DFT code, with a search for lower electronic states (144 atoms): 15 s on one H200.", "ωB97M-V single point in our DFT code, with a search for lower electronic states (144 atoms): 29 s on one H200.", "HSE06-D3(BJ) single point in our DFT code, with a search for lower electronic states, 3 runs (141 to 145 atoms): 345 to 1,039 s each on 16 vCPUs (AMD EPYC, Intel Xeon).", "ωB97M-V single point in our DFT code, with a search for lower electronic states, 3 runs (141 to 145 atoms): 937 to 1,263 s each on 16 vCPUs (AMD EPYC).", "HSE06-D3(BJ) single point in our DFT code, with a search for lower electronic states (146 atoms): 19 s on one H100.", "ωB97M-V single point in our DFT code, with a search for lower electronic states (146 atoms): 36 s on one H100.", "search for a molecule's low forms with the learned potential OrbMol-v2, 4 runs (2 to 5 atoms): 8 to 16 s each on 8 vCPUs (AMD EPYC, Intel Xeon).", "r²SCAN+rVV10 relaxation of a molecule in our DFT code, with the learned potential OrbMol-v2 choosing the steps, 4 runs (2 to 5 atoms): 12 to 52 s each on 16 vCPUs (AMD EPYC, Intel Xeon).", "r²SCAN+rVV10 single point of a molecule in our DFT code, with a search for lower electronic states, 4 runs (2 to 5 atoms): 30 to 96 s each on 8 vCPUs (AMD EPYC, Intel Xeon).", "rev-vdW-DF2 single point of a molecule in our DFT code, with a search for lower electronic states, 4 runs (2 to 5 atoms): 16 to 79 s each on 8 vCPUs (AMD EPYC, Intel Xeon).", "RPBE single point of a molecule in our DFT code, with a search for lower electronic states, 4 runs (2 to 5 atoms): 9 to 28 s each on 8 vCPUs (AMD EPYC).", "HSE06-D3(BJ) single point of a molecule in our DFT code, with a search for lower electronic states, 4 runs (2 to 5 atoms): 19 to 58 s each on 8 vCPUs (AMD EPYC).", "ωB97M-V single point of a molecule in our DFT code, with a search for lower electronic states, 4 runs (2 to 5 atoms): 60 to 137 s each on 8 vCPUs (AMD EPYC)."]}